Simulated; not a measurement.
{"formula": "La2RuAgN", "space_group": "P4/mmm", "property": "electric field gradients and quadrupole couplings", "method": {"name": "r²SCAN", "program": "dft", "known_error": "In our tests on 74 crystals, 83 quadrupole couplings of various elements lay typically 10% from the measured ones, and within 25% four times in five, though small ones can be far off."}, "notes": ["The gradients are for atoms at rest. Vzz is the tensor's principal value of largest size. A coupling is the size of eQVzz/h, for the isotope's tabulated quadrupole moment Q (Stone, IAEA, INDC(NDS)-0833, 2021)."], "caution": "Some of these results are doubtful; see the notes after them.", "values": {"sites": {"La": {"Vzz_1e21_V_per_m2": -19.5, "asymmetry": 0.57, "isotope": "139La", "quadrupole_coupling_size_MHz": 97.2, "highest_NQR_line_MHz": 20.1}, "Ru": {"Vzz_1e21_V_per_m2": -17.1, "asymmetry": 0.0, "isotope": "101Ru", "quadrupole_coupling_size_MHz": 191, "highest_NQR_line_MHz": 57.2}, "Ag": {"Vzz_1e21_V_per_m2": -2.36, "asymmetry": 0.0}, "N": {"Vzz_1e21_V_per_m2": -3.14, "asymmetry": 0.0, "Vzz_axis": "along c (towards a neighbouring Ru)", "isotope": "14N", "quadrupole_coupling_size_MHz": 1.55, "highest_NQR_line_MHz": 1.16}}}, "structure": {"cell": {"a": 5.293, "c": 3.844}, "sites": [["La", "2e", 0, 0.5, 0.5], ["Ru", "1a", 0, 0, 0], ["Ag", "1c", 0.5, 0.5, 0], ["N", "1b", 0, 0, 0.5]], "relaxed_in": "r²SCAN", "starting_structure": "a calculated one from the Alexandria database"}, "ground_state": {"method": "r²SCAN", "program": "dft", "energy_above_hull_meV_per_atom": 60, "magnetic_order": "none"}, "notes_on_the_results": {"notes": ["By Löwdin's projections, N's p orbital along the axis of Vzz holds 1.42 electrons, and the two across it 1.33 each on average. These counts move charge from anions to cations, so they compare only between sites with like neighbours, and to about 0.03 electron. In our tests an imbalance of under 0.2 electron followed the gradient poorly.", "At La, Ru and Ag, a coarser mesh of k-points may change the gradient by up to a quarter, or by 0.04 × 10²¹ V/m² where it is small."]}, "run_times": {"this_property": ["r²SCAN single point with electric field gradients, 2 runs (5 atoms): 23 s (1,764 k-points) and 34 s (3,630 k-points) on 4 vCPUs (AMD EPYC).", "r²SCAN single point (5 atoms, 784 k-points): 16 s on 4 vCPUs (AMD EPYC).", "Together these used 4.9 vCPU-minutes."]}}